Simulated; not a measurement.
{"formula": "YPd4In2Ga", "space_group": "R-3m", "property": "optical response and colour of a metal", "method": {"name": "r²SCAN", "program": "dft", "known_error": "In our tests on 21 metals, its reflectance near 633 nm missed the measured one by 4 percentage points in the median, but by 19 to 28 in copper, TiN and AuAl₂, and in an earlier test by 38 in VN."}, "notes": ["The spectrum is that of independent particles, without local fields or spin–orbit coupling. The free electrons' damping isn't calculated, but taken as 0.1 eV. The transitions between bands are smeared by 0.1 eV, and their lifetimes, which would smooth peaks and dips, are left out.", "A reflectance is a flat surface's at normal incidence, and the colour is that of its mirror reflection in daylight. They and ε are means over polarisations. The film is free-standing and has that mean ε, and the sunlight is AM1.5G. The sphere is far smaller than the wavelength, and a value for a range is a mean over photon energy. The dip is the lowest clear local minimum from 390 to 750 nm, and its place is only rough.", "The lowest plasmon is taken as the first energy at which ε₁ rises through zero with an ε₂ under 2, or under 5 if that zero is sharp. The strongest peak of energy loss can lie far higher. Over 8 eV ε₁ often grazes zero, so the plasmon can be many eV wide, and another zero could have counted. Its energy hasn't been tested against measurement."], "values": {"unscreened_plasma_energy_of_free_electrons_eV": 5.59, "least_unscreened_plasma_energy_over_polarisations_eV": 4.93, "polarisation_of_plasmon_and_onset": "across c", "lowest_plasmon_eV": 12.31, "interband_onset_eV": null, "reflectance_percent": {"450 nm": 43, "550 nm": 47, "633 nm": 51, "650 nm": 56}, "permittivity_at_633_nm": {"ε1": -4.8, "ε2": 8.7}, "dip_in_reflectance": {"wavelength_nm": 400, "reflectance_percent": 40}, "interband_ε2": {"0.5 eV": 79, "0.75 eV": 45, "1 eV": 31, "1.25 eV": 21, "1.5 eV": 13, "2 eV": 8.5, "3 eV": 9.6, "5 eV": 6.1}, "plasmonic_quality_−ε1/ε2_at_633_nm": 0.55, "colour_CIELAB": {"L*": 74, "a*": -1, "b*": 4, "C*": 4}, "sunlight_absorbed_by_an_opaque_piece_percent": 36, "daylight_through_a_10_nm_film_percent": 41, "width_of_hyperbolic_range_eV": 0.0, "absorption_of_a_small_sphere_in_water_um2_per_um3": {"400 to 700 nm": 24, "700 to 1350 nm": 5.4}, "mean_interband_ε2_from_800_to_2500_nm": 34}, "structure": {"cell": {"a": 4.644, "c": 22.888}, "sites": [["Y", "3a", 0, 0, 0], ["Pd", "6c", 0, 0, 0.1304], ["Pd", "6c", 0, 0, 0.3914], ["In", "6c", 0, 0, 0.252], ["Ga", "3b", 0, 0, 0.5]], "relaxed_in": "r²SCAN", "starting_structure": "a calculated one from the Alexandria database"}, "ground_state": {"method": "r²SCAN", "program": "dft", "energy_above_hull_meV_per_atom": 72, "magnetic_order": "none"}, "notes_on_the_results": {"notes": ["The free electrons' plasma energy is 5.59 eV (5.9 across c and 4.9 along c). The plasmon is given for light polarised across c, where the crystal conducts best. That polarisation's ε₁ first rises through zero at 2.07 eV, but with an ε₂ of 7.5 that is too damped to count as a plasmon. The lowest zero that is sharp, or has little loss, is the plasmon at 12.31 eV.", "Up to 8 eV, the mean ε₂ of the transitions between bands has local peaks of 12 at 3.4 eV and 6.8 at 6.0 eV. For light polarised across c, the ε₂ of the transitions between bands is already over 1 at 0.3 eV, the lowest energy that is looked at, so no onset is given. A clear window, in which it stays under 1 just above the plasmon, is looked for only where the plasmon lies under 5 eV.", "At 633 nm, by axis, ε is −2.2 + 6.6i across c and −9.9 + 13i along c. Depending on the polarisation, it reflects 44% across c and 66% along c, a contrast of 22 points.", "Between 0.5 and 5 eV, a small sphere of it in water absorbs with its most prominent peak at 1.93 eV, where its cross-section for each volume is 25 μm² per μm³ and ε is −2.9 + 6.6i for the polarisation that absorbs most. By 5 eV that cross-section has risen further, to 75. The sphere's plasmon needs ε₁ near −3.5 and a small ε₂.", "From 3.37 eV to 4.42 eV, ε₁ is negative for one polarisation and positive for another, and that is the widest of several such stretches. But to count as hyperbolic it has to be larger in size than ε₂ in both, and no such range is 0.05 eV wide. Within that stretch it comes nearest at 4.16 eV, where ε is −2.0 + 8.2i across c and 0.78 + 7.9i along c."]}, "run_times": {"this_property": ["r²SCAN single point with independent-particle optics (8 atoms, 500 k-points, 131 bands, k·p interpolation between the k-points): 80 s on 4 vCPUs (AMD EPYC)."]}}